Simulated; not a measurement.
{"material": "amorphous B₃₉H₃₅N₂₆ at 2.630 g/cm³", "nominal_atomic_percent": {"B": 39.0, "H": 35.0, "N": 26.0}, "how_its_cells_were_made": "Learned potentials (NEPs) cooled 6 melts of about 133 atoms (starting temperature 3800 to 4000 K) at 8.7 to 130 K/ps, at the stated density. Of several coolings of each, the amorphous one of lowest energy was annealed by the learned potential PET-MAD. The amorphous ones were 6 from NEP89. VASP, in r²SCAN+rVV10 without spin, then relaxed each glass's atoms at 0 K. Springs hindered gas molecules from forming while it was hot. The density is an input. So fast a quench leaves far more dangling bonds than a real film has, and the composition may really crystallise or unmix.", "cell": "Number 3 of 6. One cell's values scatter about the glass's.", "atoms_in_the_cell": {"B": 52, "H": 47, "N": 35}, "structure": {"method": "A learned potential's quench, last relaxed in r²SCAN+rVV10 by our DFT code.", "cubic_cell_side_angstrom": 8.855, "positions_angstrom": {"B": [[0.37, 5.98, 0.52], [4.14, 1.97, 8.39], [5.73, 4.32, 7.35], [2.84, 3.13, 7.92], [7.69, 7.04, 7.62], [7.97, 0.41, 2.12], [4.66, 8.69, 5.68], [2.82, 6.64, 5.93], [5.13, 7.26, 6.56], [7.92, 2.55, 3.07], [7.08, 1.64, 7.8], [1.91, 2.9, 2.85], [0.62, 7.74, 1.94], [2.62, 1.33, 0.05], [3.61, 5.65, 3.0], [3.96, 4.66, 5.31], [2.97, 4.49, 1.14], [5.59, 1.08, 8.3], [3.83, 2.73, 6.84], [5.2, 2.15, 0.78], [8.71, 1.43, 5.35], [2.59, 8.84, 7.94], [4.94, 1.14, 2.2], [4.26, 0.39, 7.31], [3.73, 7.7, 8.09], [6.98, 5.5, 5.81], [2.51, 7.83, 0.53], [3.69, 2.02, 1.44], [1.58, 8.62, 6.68], [5.21, 8.22, 8.62], [0.96, 0.8, 3.53], [5.86, 1.48, 4.6], [2.29, 1.76, 5.25], [3.79, 1.38, 5.84], [0.23, 6.65, 5.63], [4.86, 5.94, 4.8], [7.02, 7.0, 1.14], [0.69, 2.02, 7.36], [1.66, 5.15, 4.31], [8.12, 2.25, 0.4], [5.91, 3.3, 2.83], [6.63, 7.73, 4.73], [3.94, 4.02, 3.34], [4.74, 8.32, 1.86], [7.47, 2.42, 6.4], [4.03, 5.17, 7.74], [8.61, 4.67, 7.38], [5.34, 5.06, 1.1], [7.56, 5.22, 2.69], [5.51, 7.15, 2.77], [3.69, 7.62, 4.73], [5.83, 0.34, 0.94]], "H": [[7.73, 4.36, 8.11], [2.03, 2.9, 5.44], [1.13, 2.61, 1.96], [4.47, 1.79, 4.92], [2.87, 8.24, 4.13], [1.88, 4.82, 1.39], [1.63, 6.09, 2.43], [0.56, 4.65, 2.43], [7.64, 8.59, 0.19], [1.22, 6.06, 7.58], [7.69, 1.18, 6.02], [6.69, 3.63, 0.96], [6.52, 7.6, 3.44], [7.5, 0.14, 3.14], [1.09, 8.69, 4.19], [2.15, 4.54, 6.26], [7.9, 5.93, 3.56], [3.79, 6.4, 1.07], [6.6, 4.56, 6.53], [8.56, 4.19, 1.19], [7.32, 4.82, 4.93], [3.01, 1.13, 3.37], [8.47, 7.95, 7.53], [1.87, 4.8, 8.34], [2.65, 1.21, 1.32], [2.22, 7.05, 3.7], [0.52, 3.48, 4.2], [0.55, 3.41, 5.84], [5.61, 3.07, 5.82], [6.49, 8.53, 7.05], [8.26, 8.44, 5.61], [6.78, 3.38, 4.7], [3.84, 3.47, 4.48], [1.1, 0.8, 1.39], [8.72, 3.24, 0.35], [2.87, 8.05, 2.58], [8.64, 8.02, 4.12], [0.48, 5.73, 4.76], [5.68, 6.24, 8.29], [6.73, 1.77, 1.7], [1.24, 2.85, 0.32], [6.1, 3.32, 7.76], [5.17, 4.26, 3.33], [7.41, 5.47, 8.8], [8.76, 7.14, 2.66], [0.13, 0.39, 8.49], [7.12, 2.68, 8.63]], "N": [[8.13, 5.94, 6.6], [3.84, 6.55, 7.12], [3.1, 4.4, 8.54], [5.74, 3.54, 1.31], [7.79, 6.41, 0.1], [7.76, 1.84, 1.77], [2.53, 5.15, 5.53], [0.64, 0.29, 2.14], [1.69, 2.4, 8.38], [7.24, 3.82, 3.2], [3.97, 5.52, 1.54], [1.22, 3.96, 3.67], [3.22, 3.28, 2.15], [5.42, 5.29, 8.46], [0.88, 5.27, 8.15], [1.04, 1.09, 6.13], [6.34, 6.03, 1.98], [6.44, 2.68, 5.38], [2.16, 6.1, 3.29], [5.98, 6.53, 5.46], [8.75, 5.05, 1.7], [1.2, 7.18, 0.84], [6.27, 7.65, 7.54], [8.65, 1.75, 4.02], [6.07, 0.15, 5.12], [1.44, 7.29, 6.16], [8.15, 7.67, 4.94], [8.54, 1.26, 8.23], [2.18, 1.62, 3.69], [8.79, 3.26, 6.64], [7.21, 8.47, 1.1], [4.47, 4.1, 6.58], [5.66, 1.91, 3.25], [4.47, 6.67, 3.68], [3.3, 8.05, 1.67]]}}, "density": {"method": "It's an input.", "g_per_cm3": 2.63}, "pressure": {"method": "The static pressure at that density, in r²SCAN+rVV10 by our DFT code.", "known_error": "It was within 1.5 GPa of VASP's in 19 films. It depends on the quench, and isn't a prediction of a deposited film's stress.", "caution": "Some of these results are doubtful; see the notes after them.", "gpa": 32.3, "notes_on_the_results": {"caution": ["At this density the quenched network is strongly compressed, so the values below aren't those of a film that is free of stress."]}}, "thermal_conductivity": {"method": "Calculated by the harmonic theory of Allen and Feldman, in r²SCAN+rVV10 without spin, by our plane-wave PAW DFT code. That relaxed the cell's atoms again at its volume, to 0.003 eV/Å, and found its force constants by perturbation theory, at 500 eV and the k-point (¼, ¼, ¼). They were interpolated to 4×4×4 wavevectors, with the long-ranged forces of the Born charges. A mode's diffusivity sums its couplings to the others by the heat flux, and we gave that sum's delta function a Gaussian's standard deviation of 2.4 meV, which is four spacings of the lower half of the modes. The modes have Bose–Einstein statistics, and the structure is frozen at every temperature. Anharmonicity, the long free paths of sound waves, any electrons' heat and a film's interfaces are left out.", "known_error": "It failed its check, and can read far too low. For 17 films of silicon nitride, silicon and carbon at room temperature, it gave a median 0.7 of the measured value, and 0.4 to 1.0 for eight in ten. It told them apart no better than one constant does. Hydrogenated silicon came out at a third of the measured value, and a bulk diamond-like carbon at under a tenth. Three carbon films read 0.8 to 1.5 at room temperature, and 0.4 to 0.9 at 100 K.", "cautions": ["Some of these results are doubtful; see the notes after them."], "at_300_k_w_per_m_k": 1.68, "along_x_y_and_z_at_300_k_w_per_m_k": [1.69, 1.72, 1.64], "by_temperature_w_per_m_k": {"100 K": 0.464, "150 K": 0.835, "200 K": 1.17, "250 K": 1.45, "300 K": 1.68, "400 K": 2.02, "500 K": 2.24, "600 K": 2.39}, "notes_on_the_results": {"cautions": ["In this cell, halving or doubling the Gaussian changes the value at 300 K by 12%.", "In this cell, halving or doubling the Gaussian changes the value at 100 K by 35%."]}}, "dielectric_response": {"method": "Perturbation theory in r²SCAN+rVV10 by our DFT code, on a shifted 2×2×2 mesh, with the ions' part from the harmonic modes at Γ. One soft mode can dominate that part in a cell.", "known_error": "These weren't checked against measurements, and defect levels in a quenched cell's gap can inflate them. In 16 cells the electronic constant was a median 7% above that of a method in VASP, and the static one 11%.", "electronic_dielectric_constant": 6.07, "static_dielectric_constant": 9.67, "mean_born_charges_e": {"B": 1.23, "H": 0.12, "N": -1.99}}, "run_times": ["r²SCAN+rVV10 relaxation, perturbation theory with a field and Allen–Feldman sums in our DFT code (134 atoms): 457 s on 16 vCPUs (AMD EPYC)."]}